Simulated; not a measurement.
{"formula": "CaYAu2In4", "space_group": "Amm2", "property": "electric field gradients and quadrupole couplings", "method": {"name": "r²SCAN", "program": "dft", "known_error": "These runs use's own PAW data, which differ from the ground state's."}, "notes": ["The gradients are for atoms at rest. Vzz is the tensor's principal value of largest size. A coupling is the size of eQVzz/h, for the isotope's tabulated quadrupole moment Q (Stone, IAEA, INDC(NDS)-0833, 2021). A site's number counts its element's sites in the structure's order.", "Spin–orbit coupling is left out, which can move the gradients at and beside Au and In. In our tests it moved some heavy elements' by next to nothing, and Bi's in Bi₂Se₃ by over half."], "caution": "Some of these results are doubtful; see the notes after them.", "values": {"sites": {"Ca": {"Vzz_1e21_V_per_m2": 1.82, "asymmetry": 0.61, "isotope": "43Ca", "quadrupole_coupling_size_MHz": 1.79, "highest_NQR_line_MHz": 0.369}, "Y": {"Vzz_1e21_V_per_m2": 4.91, "asymmetry": 0.76}, "Au1": {"Vzz_1e21_V_per_m2": 6.28, "asymmetry": 0.29, "Vzz_axis": "along a", "isotope": "197Au", "quadrupole_coupling_size_MHz": 83.1, "highest_NQR_line_MHz": 42.1}, "Au2": {"Vzz_1e21_V_per_m2": 11.0, "asymmetry": 0.35, "Vzz_axis": "along a", "isotope": "197Au", "quadrupole_coupling_size_MHz": 146, "highest_NQR_line_MHz": 74.5}, "In1": {"Vzz_1e21_V_per_m2": 6.87, "asymmetry": 0.03, "isotope": "115In", "quadrupole_coupling_size_MHz": 128, "highest_NQR_line_MHz": 21.4}, "In2": {"Vzz_1e21_V_per_m2": 3.56, "asymmetry": 0.24, "isotope": "115In", "quadrupole_coupling_size_MHz": 66.5, "highest_NQR_line_MHz": 11.0}}}, "structure": {"cell": {"a": 7.471, "b": 4.578, "c": 10.82}, "sites": [["Ca", "2a", 0, 0, 0], ["Y", "2b", 0.5, 0, 0.155], ["Au", "2a", 0, 0, 0.2865], ["Au", "2b", 0.5, 0, 0.8688], ["In", "4c", 0.2017, 0, 0.7092], ["In", "4c", 0.3001, 0, 0.444]], "relaxed_in": "r²SCAN", "starting_structure": "a calculated one from the Open Quantum Materials Database"}, "ground_state": {"method": "r²SCAN", "program": "dft", "energy_above_hull_meV_per_atom": 21, "magnetic_order": "none"}, "notes_on_the_results": {"notes": ["By Löwdin's projections in the DFT code, Au1's d orbitals hold 9.60 electrons, and dxy + dx²−y² − (dxz + dyz)/2 − dz² is +0.03, with z along the axis of Vzz; Au2's d orbitals hold 9.57 electrons, and dxy + dx²−y² − (dxz + dyz)/2 − dz² is 0.00, with z along the axis of Vzz. These counts move charge from anions to cations, so they compare only between sites with like neighbours, and to about 0.03 electron. A positive imbalance makes Vzz more positive, but uneven p orbitals, which aren't counted, often outweigh it.", "The gradient at Au1 and Au2 is less sure than the known error says. Those of linear gold(I) were 11 to 38% too small, and those of square-planar gold(III) up to 1.9 mm/s off, most of all where the measured one is near zero.", "At Ca, Y, In1 and In2, a coarser mesh of k-points may change the gradient by up to a quarter, or by 0.04 × 10²¹ V/m² where it is small."]}, "run_times": {"this_property": ["r²SCAN single point with electric field gradients (8 atoms, 2,240 k-points): 3.0 min on 4 vCPUs (Intel Xeon).", "r²SCAN single point with electric field gradients on a coarser k-mesh as a check (8 atoms, 960 k-points): 72 s on 4 vCPUs (Intel Xeon).", "r²SCAN single point (8 atoms, 540 k-points): 45 s on 4 vCPUs (AMD EPYC).", "Together these used 20 vCPU-minutes."]}}